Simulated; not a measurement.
{"formula": "C2H6Cl4STe", "space_group": "P2_1/c", "property": "band gap", "method": {"name": "HSE06, without phonons or spin–orbit coupling, but for the values that name the coupling", "program": "dft", "known_error": ""}, "notes": ["HSE06's band edges were sought on its k-mesh, at points where the ground state's bands lie at or near their edges, and where its own levels pointed to a narrower gap. So a place that symmetry doesn't fix is usually taken from those bands, and is only rough.", "The change that spin–orbit coupling makes to the gap is from HSE06 made self-consistent with it.", "Coordinates of k are in the reciprocal axes of the conventional cell."], "values": {"band_gap_eV": 3.23, "gap_type": "indirect", "valence_top_at": "near k = (0.22, 0, 0.26)", "conduction_bottom_at": "Γ", "least_direct_gap_eV": 3.29, "least_direct_gap_at": "Γ", "band_gap_with_spin_orbit_eV": 3.03, "least_direct_gap_with_spin_orbit_eV": 3.1}, "structure": {"cell": {"a": 7.213, "b": 12.94, "c": 10.796, "beta": 115.56}, "sites": [["C", "4e", 0.1175, 0.1825, 0.0275], ["C", "4e", 0.1646, 0.1408, 0.2916], ["H", "4e", 0.0242, 0.7226, 0.4893], ["H", "4e", 0.0131, 0.1729, 0.2683], ["H", "4e", 0.1061, 0.1506, 0.931], ["H", "4e", 0.2048, 0.0832, 0.3727], ["H", "4e", 0.2485, 0.2345, 0.0727], ["H", "4e", 0.2803, 0.2014, 0.3206], ["Te", "4e", 0.459, 0.5014, 0.2961], ["S", "4e", 0.1445, 0.0752, 0.1395], ["Cl", "4e", 0.1163, 0.0801, 0.7027], ["Cl", "4e", 0.3308, 0.6341, 0.1279], ["Cl", "4e", 0.3904, 0.6357, 0.4781], ["Cl", "4e", 0.44, 0.6121, 0.8387]], "relaxed_in": "r²SCAN+rVV10", "starting_structure": "a measured one from the Crystallography Open Database"}, "ground_state": {"method": "r²SCAN+rVV10", "program": "dft", "energy_above_hull_meV_per_atom": 0, "band_gap_eV": 2.66, "band_gap_with_spin_orbit_eV": 2.48, "magnetic_order": "none"}, "run_times": {"this_property": ["HSE06 single point with band energies, 2 runs (56 atoms): 19 s (6 k-points, bands at 1 k-point) and 52 s (12 k-points, bands at 8 k-points) on 32 vCPUs (Intel Xeon).", "HSE06+SOC single point with band energies (56 atoms, 6 k-points, bands at 1 k-point): 2.0 min on 32 vCPUs (Intel Xeon).", "Together these used 1.7 vCPU-hours."]}}